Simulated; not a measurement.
{"formula": "HfZrO4", "space_group": "P-1", "property": "a dopant's or impurity's charge states, levels and formation energy", "of": {"defect": "F on O's site", "site": ["O", "2i", 0.4289, 0.167, 0.3435]}, "series": ["Guests on O's site in HfZrO4 (P-1)", "F on O's site in different crystals"], "results": {"r²SCAN": {"method": {"name": "r²SCAN supercell at one k-point, searched from several starting structures in PBEsol, corrected for its size, and set against HSE06's band edges, with the energies of the states that are stable or nearly so from a larger supercell of 144 atoms", "program": "VASP 6.6.1 for the supercells and the alignment of the band edges, and our DFT code for the host's permittivities, gap in HSE06 and competing phases, with our own scripts for the search, the relaxations and the size correction", "known_error": "As it's run here, 16 levels of single donors were 0.12 eV from measured ones on average, or 39% of their mean depth. It gave no value for 4 more, which may be the harder ones. The tests of the method as it's run here weren't blind: the calculation, and our rules for which values count, were refined after results on those cases had been seen, though nothing was fitted to them. With earlier builds and no larger supercell, a blind test missed our pass mark on 20 donors, whose depths were 0.15 eV from measured ones on average (75% of the mean depth). Formation energies were checked only for 8 interstitial 3d metals in Si, and were 0.43 eV (16%) from measured ones on average, and mostly too low.", "formation_energies": "They are VASP's, all lowered by 0.09 eV, which is our DFT code's difference from it on single points at a charge of +1, each with its own elements. That is because VASP's PAW files here are lighter."}, "values": {"host_band_gap_in_HSE06_eV": 5.38, "stable_charges": [1, 0], "further_charges_may_be_stable": true, "transition_levels": [{"charges": "+1/0", "rests_on": "the carrier's orbital in the distorted cell without it, which avoids self-interaction", "above_valence_band_eV": 4.88, "below_conduction_band_eV": 0.5, "kind": "electron localised at the defect"}], "formation_energy_with_fermi_level_at_valence_band_top_eV": {"+1": -4.17, "0": 0.7}, "formation_energy_with_fermi_level_in_mid_gap_eV": -1.49, "growth_for_these_energies": {"favours_the_defect": "most", "chemical_potentials_from_elements_at_0_K_eV": {"F": -4.97, "O": -5.42}, "in_equilibrium_with": ["solid ZrO (structure by analogy)", "solid ZrO₂ from the Materials Project", "solid ZrF₄ from the Materials Project"]}, "unpaired_electrons": {"+1": 0, "0": 1}, "capture_of_a_carrier": {"charge_before": 0, "captures": "hole", "zero_phonon_line_eV": 4.88, "relaxation_energy_eV": 0.7, "mean_phonon_energy_meV": 71, "huang_rhys_factor": 9.9, "classical_barrier_to_nonradiative_capture_eV": 6.21, "emission_peak_if_radiative_eV": 4.18, "emission_width_at_300_K_eV": 0.56}}, "bader_charges": {"method": "Bader's partition of r²SCAN's density in our DFT code, on VASP's structures and spins, in units of e. They are usually much smaller than formal charges.", "by_the_cell's_charge": {"+1": {"guest": -0.8, "atom_that_it_replaces": -1.33, "nearest_neighbours": [{"element": "Hf", "count": 1, "mean_charge": 2.75, "in_the_perfect_crystal": 2.73}, {"element": "Zr", "count": 2, "mean_charge": 2.7, "in_the_perfect_crystal": 2.69}, {"element": "O", "count": 2, "mean_charge": -1.35, "in_the_perfect_crystal": -1.35}]}}}, "second_code": {"method": "Our DFT code repeated the stable states in r²SCAN as single points on VASP's structures and spins, with its own PAW files and its own energies of the elements. It then searched each for a lower electronic state, with the spin free and the atoms held. The structures, the band edges, any change in a larger supercell and any hydrogen-like estimate are taken from the first calculation, so those aren't checked. For a localised carrier only the closed shell at its structure was repeated, since its energy is taken from that.", "levels_above_valence_band": {"(+1/0)": {"VASP_eV": 4.88, "dft_eV": 4.9, "difference_as_percent_of_the_gap": 0.4}}, "formation_energy_from_the_elements_in_mid_gap": {"VASP_eV": -0.94, "dft_eV": -1.03, "difference_as_percent": -9.4}, "search_by_charge": {"+1": "It found no state more than 0.05 eV lower."}}}, "HSE06": {"method": {"name": "HSE06 supercell at one k-point, with the atoms relaxed from where r²SCAN left them after a search in PBEsol, and corrected for its size, with r²SCAN's changes of energy in a larger supercell of 144 atoms", "program": "Our DFT code, after the semilocal runs in VASP 6.6.1, with our own scripts for the search, the relaxations and the size correction", "known_error": "As it's run here, 19 levels of single donors were 0.10 eV from measured ones on average, or 32% of their mean depth. It gave no value for 1 more, which may be the harder ones. The tests of the method as it's run here weren't blind: the calculation, and our rules for which values count, were refined after results on those cases had been seen, though nothing was fitted to them. With an earlier build of VASP, no larger supercell and the atoms held, a blind test missed our pass mark on 20 donors, whose depths were 0.13 eV from measured ones on average (59% of the mean depth)."}, "values": {"host_band_gap_eV": 5.45, "stable_charges": [1, 0], "further_charges_may_be_stable": true, "transition_levels": [{"charges": "+1/0", "above_valence_band_eV": 5.21, "below_conduction_band_eV": 0.24}], "capture_of_a_carrier": {"charge_before": 0, "captures": "hole", "zero_phonon_line_eV": 5.21, "relaxation_energy_eV": 0.79, "mean_phonon_energy_meV": 70, "huang_rhys_factor": 11.2, "classical_barrier_to_nonradiative_capture_eV": 6.21, "emission_peak_if_radiative_eV": 4.43, "emission_width_at_300_K_eV": 0.59}}}, "DD-RSH-CAM": {"method": {"name": "DD-RSH-CAM supercell at one k-point, with the atoms relaxed from where r²SCAN left them after a search in PBEsol, and corrected for its size, with r²SCAN's changes of energy in a larger supercell of 144 atoms", "program": "Our DFT code, after the semilocal runs in VASP 6.6.1, with our own scripts for the search, the relaxations and the size correction", "known_error": "As it's run here, 20 levels of single donors were 0.15 eV from measured ones on average, or 50% of their mean depth, and mostly too deep. The tests of the method as it's run here weren't blind: the calculation, and our rules for which values count, were refined after results on those cases had been seen, though nothing was fitted to them. With an earlier build of VASP, no larger supercell and the atoms held, a blind test missed our pass mark on 17 donors, whose depths were 0.19 eV from measured ones on average (79% of the mean depth)."}, "values": {"host_band_gap_eV": 6.53, "stable_charges": [1, 0], "further_charges_may_be_stable": true, "transition_levels": [{"charges": "+1/0", "above_valence_band_eV": 5.96, "below_conduction_band_eV": 0.57}], "capture_of_a_carrier": {"charge_before": 0, "captures": "hole", "zero_phonon_line_eV": 5.96, "relaxation_energy_eV": 0.91, "mean_phonon_energy_meV": 72, "huang_rhys_factor": 12.5, "classical_barrier_to_nonradiative_capture_eV": 7.03, "emission_peak_if_radiative_eV": 5.05, "emission_width_at_300_K_eV": 0.64}}}}, "agreement": "The functionals r²SCAN, HSE06 and DD-RSH-CAM agree that this defect can turn positive (a donor level), and that it is stable at a charge of +1 and 0. A level counts here however deep it is, and needn't dope the crystal. Further charges may be stable in each. The one level that can be compared is (+1/0): r²SCAN, HSE06 and DD-RSH-CAM put it 91%, 96% and 91% of the way up their gaps, and differ by 5% of the gap. These results aren't independent: the hybrids start from r²SCAN's structures and spins, or from each other's, and try no other charge, and r²SCAN takes HSE06's band edges.", "formation_energy_from_the_elements_in_mid_gap": {"about": "The guest comes from its element at 0 K, and any atom that it replaces returns to its own, so no compound limits their chemical potentials. The Fermi level is in the middle of HSE06's gap, and each method has its own lowest charge there. The elements have r²SCAN's structures and magnetic orders in each method, but for weak moments and moves worth under 0.05 eV, and any change that r²SCAN found in a larger supercell is added in each. Unless it's noted otherwise, the r²SCAN and rev-vdW-DF2 values are VASP's, shifted by our DFT code's difference from it on single points in r²SCAN. The HSE06 value comes from the same code and supercells as its levels, with no dispersion forces. The rev-vdW-DF2 value comes from single points in VASP on r²SCAN's structures and spins, at each charge within 0.5 eV of the lowest in r²SCAN. HSE06's and rev-vdW-DF2's formation energies haven't been checked against measurements.", "r²SCAN": {"program": "VASP, shifted towards our DFT code", "charge": 1, "energy_eV": -1.03}, "HSE06": {"program": "our DFT code", "charge": 1, "energy_eV": -1.08, "by_charge_with_fermi_level_at_valence_band_top_eV": {"+1": -3.8, "0": 1.41}}, "rev-vdW-DF2": {"program": "VASP, shifted towards our DFT code", "charge": 1, "energy_eV": -0.79}, "agreement": {"on_the_sign": "they agree", "spread_eV": 0.29, "spread_as_percent_of_the_mean_size": 30}}, "explaining_quantities": {"about": "These are for the first supercell, and the charges that came out stable, except those whose energy is only an estimate. Each functional relaxes from the last one's structure, and stops once it's predicted to gain under 8 meV more (16 in r²SCAN, after its first step), so distances may be a few hundredths of an Å off its own minimum, or still the last one's. One k-point can split bonds that should be equal, by as much as 6% for a soft centre in a narrow gap, and so a splitting of that size doesn't show a real distortion. A guest's move off its site may be false too. Orbitals are Kohn–Sham ones at the supercell's one k-point, which misses the band edges, and count from that functional's own valence-band top with no correction for the cell's charge, so they aren't transition levels. The nearest atoms needn't all be bonded.", "host_band_edges_on_r²SCAN's_structure_with_the_mean_potentials_aligned": {"r²SCAN": {"valence_band_top_eV": 0.0, "conduction_band_bottom_eV": 4.29}, "HSE06": {"valence_band_top_eV": -0.7, "conduction_band_bottom_eV": 4.68}}, "host_static_permittivity_in_r²SCAN_principal_values": [15.5, 19.6, 21.4], "r²SCAN": {"moments_and_shares": "within VASP's atomic spheres", "nearest_atoms_of_the_replaced_atom_Å": {"Hf": [2.04], "Zr": [2.07, 2.15], "O": [2.54]}, "by_charge": {"+1": {"no_atom_moved_in_this_functional": true, "nearest_atoms_Å": {"Hf": [2.17], "Zr": [2.18, 2.3], "O": [2.49, 2.58, 2.69]}, "guest_off_its_site_Å": 0.06, "largest_move_of_a_host_atom_Å": 0.14, "the_cell's_moment_μB": 0, "highest_filled_orbital": {"eV": -0.09, "percent_on_the_guest": 0}, "lowest_empty_orbital": {"eV": 4.47, "percent_on_the_guest": 0}}, "0": {"nearest_atoms_Å": {"Hf": [2.15], "Zr": [2.21, 2.27], "O": [2.48, 2.61]}, "guest_off_its_site_Å": 0.05, "largest_move_of_a_host_atom_Å": 0.16, "percent_of_the_trapped_carrier_on_the_guest": 1}}}, "HSE06": {"moments_and_shares": "Hirshfeld's and Voronoi's, in our DFT code", "nearest_atoms_of_the_replaced_atom_Å": {"Hf": [2.05], "Zr": [2.06, 2.14], "O": [2.53]}, "by_charge": {"+1": {"nearest_atoms_Å": {"Zr": [2.17, 2.29], "Hf": [2.18], "O": [2.48, 2.55, 2.7]}, "guest_off_its_site_Å": 0.07, "largest_move_of_a_host_atom_Å": 0.15, "the_cell's_moment_μB": 0, "highest_filled_orbital": {"eV": -0.09, "percent_on_the_guest": 0}, "lowest_empty_orbital": {"eV": 5.66, "percent_on_the_guest": 1}}, "0": {"nearest_atoms_Å": {"Hf": [2.17], "Zr": [2.21, 2.27], "O": [2.47, 2.57, 2.7]}, "guest_off_its_site_Å": 0.06, "largest_move_of_a_host_atom_Å": 0.19, "the_cell's_moment_μB": 1, "moment_on_the_guest_μB": 0.01, "highest_filled_orbital": {"eV": 4.67, "percent_on_the_guest": 2}, "lowest_empty_orbital": {"eV": 5.64, "percent_on_the_guest": 0}}}}, "DD-RSH-CAM": {"moments_and_shares": "Hirshfeld's and Voronoi's, in our DFT code", "nearest_atoms_of_the_replaced_atom_Å": {"Hf": [2.05], "Zr": [2.06, 2.13], "O": [2.53]}, "by_charge": {"+1": {"nearest_atoms_Å": {"Zr": [2.17, 2.28], "Hf": [2.18], "O": [2.47, 2.54, 2.69]}, "guest_off_its_site_Å": 0.07, "largest_move_of_a_host_atom_Å": 0.14, "the_cell's_moment_μB": 0, "highest_filled_orbital": {"eV": -0.09, "percent_on_the_guest": 0}, "lowest_empty_orbital": {"eV": 6.75, "percent_on_the_guest": 1}}, "0": {"nearest_atoms_Å": {"Hf": [2.16], "Zr": [2.21, 2.26], "O": [2.46, 2.57, 2.69]}, "guest_off_its_site_Å": 0.05, "largest_move_of_a_host_atom_Å": 0.2, "the_cell's_moment_μB": 1, "moment_on_the_guest_μB": 0.01, "highest_filled_orbital": {"eV": 5.0, "percent_on_the_guest": 2}, "lowest_empty_orbital": {"eV": 6.73, "percent_on_the_guest": 0}}}}}, "structure": {"host": {"relaxed_in": "r²SCAN", "relaxed_by": "our DFT code", "cell": {"a": 5.133, "b": 5.204, "c": 5.312, "alpha": 89.89, "beta": 80.57, "gamma": 89.85}, "sites": [["Hf", "2i", 0.2229, 0.4587, 0.2084], ["Zr", "2i", 0.2246, 0.0427, 0.7095], ["O", "2i", 0.0505, 0.7554, 0.9784], ["O", "2i", 0.052, 0.7403, 0.4782], ["O", "2i", 0.4289, 0.167, 0.3435], ["O", "2i", 0.4318, 0.3345, 0.8447]], "starting_structure": "an ordered model of a disordered alloy, made by putting other elements into a structure from the Materials Project or the Crystallography Open Database and relaxing it with the learned potential PET-OMat"}, "defect_in_r²SCAN": {"supercell_vectors_Å": [[-6.006, 5.199, -5.218], [-6.042, -5.209, -5.214], [-3.35, 0.023, 10.493]], "the_16_nearest_atoms_from_the_guest_by_charge_Å": {"+1": [["Hf", -1.28, 1.6, -0.71], ["Zr", 1.82, -1.18, -0.25], ["Zr", -0.79, -0.71, 2.04], ["O", -2.24, 0.48, 0.96], ["O", 0.97, -1.74, 1.64], ["O", -0.45, 0.83, -2.52], ["O", 0.51, 2.54, -0.92], ["O", 0.42, 0.84, 2.64], ["O", 0.51, -2.6, -0.95], ["O", 2.36, 0.36, -1.64], ["O", -1.82, -2.22, 0.77], ["O", 2.78, 0.45, 0.96], ["O", -2.8, 0.4, -1.63], ["O", -1.85, 2.99, 0.74], ["Zr", -3.44, -1.12, -0.22], ["Hf", 1.27, 1.91, -2.85]], "0": [["Hf", -1.23, 1.62, -0.69], ["Zr", 1.87, -1.16, -0.21], ["Zr", -0.74, -0.68, 2.04], ["O", -2.22, 0.5, 0.98], ["O", 1.03, -1.71, 1.68], ["O", -0.42, 0.87, -2.52], ["O", 0.56, 2.55, -0.9], ["O", 0.46, 0.88, 2.64], ["O", 0.52, -2.6, -0.97], ["O", -1.78, -2.19, 0.77], ["O", 2.4, 0.4, -1.67], ["O", 2.82, 0.52, 0.97], ["O", -2.75, 0.42, -1.62], ["Zr", -3.4, -1.09, -0.21], ["O", -1.81, 3.01, 0.77], ["O", -2.28, -2.14, -1.85]]}}}, "notes": {"on all the methods": ["Charges from +1 to −1 were calculated, in a supercell of 72 atoms whose images lie 9.5 Å apart. There, at one mean-value k-point, away from Γ, VASP relaxed 64 defect structures with PBEsol, and then, with r²SCAN, the best at each charge that the defect held. A relaxation stops, often at its first step in the second functional, once it is predicted to gain under 4 meV more in the first or 8 meV in the second (16 after its first step), and that gain is counted. One that runs out of steps may have up to 50 meV left. The size correction (after Kumagai and Oba) uses a static permittivity of 16 to 21 by axis. Of the structures in PBEsol, 4 began from random distortions on the reported site, at a charge of +1. Where PBEsol left other forms near the best there, the lowest few were relaxed in r²SCAN too. That stage found no clearly lower state that is counted. Each of three sites of O had its own search through the charges. The numbers here are for the site O3, on which the defect costs least in r²SCAN, to within 0.05 eV, at a charge of 0. Of the four sites that O has, only three were calculated.", "At a charge of −1 the extra electrons spread widely from each of the search's usual starting structures that settled in PBEsol, whose conduction band lies too low. So four distorted starting structures were relaxed again at a k-point where that band lies 0.06 eV higher. The lowest structure that kept those electrons localised gave no such state back at the usual k-point, with its atoms held. A DX centre isn't ruled out.", "The levels on the other sites are only for information, and are from r²SCAN's energies in the first supercell, counted from HSE06's valence-band top. On O2 it costs 0.40 eV more in mid-gap, and has (+1/0) at 4.95 eV; (0/−2) unsettled at 5.32 eV. On O1 it costs 0.52 eV more in mid-gap, and has (+1/0) at 4.92 eV.", "Only the nearest neighbours are listed, so longer bonds may be left out.", "An element's sites are numbered in the order in which the structure lists them.", "Every value leaves out spin–orbit coupling, which in r²SCAN hardly changes the host's gap.", "The host was relaxed with its symmetry kept. On a coarser k-mesh that both codes took, VASP's gap with the supercell's PAW files differs from our DFT code's in HSE06 by −0.027 eV (−0.5%), and in DD-RSH-CAM by −0.047 eV (−0.7%). The conduction-band bottom is set by our DFT code's gap, so depths below it from VASP's cells would change by as much against VASP's own.", "DD-RSH-CAM's share of exact exchange comes from the electronic permittivity in r²SCAN, and wasn't made self-consistent. Fitted to the screening in the random-phase approximation on r²SCAN's bands, its inverse range is 1.49 Å⁻¹.", "The search can still miss a lower structure. In 91 settled defects of a random sample, twelve further random starting structures at each charge that they held lowered the least energy at some Fermi level by over 0.1 eV in 11, in r²SCAN's first supercell. The median of those falls was 0.4 eV (17% of the gap), and the largest 1.9 eV. Counting unstable charges too, 27 of 424 states fell by over 0.1 eV. This record's values include no such further random structures.", "To scale any error here, 0.1 eV is 1.9% of this crystal's gap in HSE06. The tests and other runs of ours that the methods' notes cite mostly used earlier builds of the programs."], "on r²SCAN": ["Aligned by the mean electrostatic potential, HSE06's valence-band top lies 0.70 eV below r²SCAN's, and its conduction-band bottom 0.39 eV above r²SCAN's, whose gap is 4.29 eV with the supercell's settings. Unless it is said below, a deep level stays put while those edges move, so its depth changes by that edge's shift.", "With r²SCAN, VASP also relaxed the states that are stable or nearly so in a larger supercell, of 144 atoms whose images lie 12.4 Å apart, and corrected them likewise. That changed their energies by 0.00 eV at +1 and +0.01 eV at 0 with the electron trapped. The results include those changes, while the structures and the relaxation that follows a capture are the first cell's. Any other charge takes the change of the nearest one that was repeated without a trapped carrier. Counting from the valence-band top, the first cell alone gave (+1/0) at 4.87 eV.", "At the level (+1/0) the electron is localised on a single Zr (one with 1 F and 6 O neighbours). Its energy is taken from the orbital that it fills, in the distorted cell with that orbital empty, since r²SCAN would spread it out, and moves with the conduction-band bottom from r²SCAN to HSE06. It isn't known whether the defect can turn negative, since no starting structure put a second electron into the first one's distortion.", "At a charge of +1, it has 1 Hf at 2.17 Å, 2 Zr at 2.18 to 2.30 Å and 2 O at 2.49 to 2.58 Å, where O had 1 Hf at 2.04 Å, 2 Zr at 2.06 to 2.15 Å and 2 O at 2.54 to 2.59 Å. At a charge of 0 the defect has the localised electron. 56% of its orbital is on one Zr, with 9% on another Zr nearby. The first Zr's 6 bonds to O, of 2.05 to 2.25 Å, change by between −0.01 and +0.10 Å, and its bond to F, of 2.18 Å, lengthens by 0.03 Å.", "At a charge of 0 the defect can capture a hole from the valence-band top, which frees 4.88 eV. The atoms then move, by 1.4 amu^½ Å in mass-weighted distance, and give 0.70 eV to phonons, so the emission peaks at 4.18 eV. Of that relaxation, 0.30 eV is the correction for the cell's size, mostly for the ions' polarisation beyond it. The motion and its forces are only those within the cell. By the forces that set off that motion, the phonons' mean energy is 71 meV, and so the Huang–Rhys factor is 9.9. That makes the band 0.53 eV wide at half its height in the cold, and 0.56 eV at 300 K. The two states' parabolas cross 6.2 eV up, which is the classical barrier to capture without light. Any error in HSE06's gap passes into these energies. Stiff modes rule the phonons' mean energy, so the Huang–Rhys factor is a lower bound. The hole is taken from its band's edge, though by this method it first traps itself in this crystal, by 0.35 eV, which would lower the zero-phonon line by as much. In our tests of an earlier version of this method in GaN, emission peaks were 0.15 to 0.9 eV too low, or 4 to 26% of its gap.", "By this method an electron also traps itself in the perfect crystal, by 0.17 eV, so no more than the rest of its depth binds it to the defect.", "F₂ and O₂ are taken as no richer than at 1000 K and 1 bar, and all else is at 0 K. With the Fermi level less than 4.17 eV above the valence-band top its energy is below zero, so it would form until it had pushed the Fermi level back.", "HSE06 often makes so wide a gap too narrow, by a few tenths of an eV or, in the widest, by over 2 eV, so levels may lie further from one edge or both than is given, and one just inside the true gap may be missed. The edges' error also passes into the formation energies of charged states, and of those with a shallow or localised carrier.", "The chemical potentials rest on energies at 0 K in r²SCAN, by our DFT code, of the elements, the host and any competing phases, each relaxed within its symmetry and searched for lower magnetic states in small cells. Those phases were picked from lists of known and predicted crystals by earlier calculations and learned potentials' estimates, so one may have been missed. Unmeasured cells that seem to be only the host with a little of the guest weren't counted."], "on HSE06": ["Our DFT code then relaxed the perfect cell and two of the defect's structures in HSE06, on the same lattice. The perfect cell's atoms moved by up to 0.02 Å, which gained 0.10 eV, and the defect's structures were given the same moves beforehand. The valence-band top and the gap of 5.45 eV are HSE06's by our DFT code for the crystal's own cell, whose atoms were relaxed likewise, but on a k-mesh and with its symmetry kept. That widened the gap by 0.07 eV.", "At each structure's end our DFT code searched for a lower electronic state, with the net spin free. The atoms were held in that search, so it can miss a state that is lower only once they have moved. For the states that count it found none more than 0.03 eV lower.", "With r²SCAN, VASP also relaxed the states that are stable or nearly so in a larger supercell, of 144 atoms whose images lie 12.4 Å apart, and corrected them likewise. That changed their energies by 0.00 eV at +1 and +0.01 eV at 0. HSE06 wasn't run in that cell, and its energies at those charges are given the same changes. Any other charge takes the change of the nearest one that was repeated without a trapped carrier. Where its own electron is spread and not trapped, that state takes the change of the one without it.", "As the Fermi level rises through the gap, the defect's charge goes from +1 to 0. (+1/0) lies 5.21 eV above the valence-band top and 0.24 eV below the conduction-band bottom. No negative state was found to be stable in the gap (but no starting structure put a second electron into the first one's distortion).", "Counting from the valence-band top, the study from r²SCAN's energies, in HSE06's gap of 5.38 eV on r²SCAN's structure, has (+1/0) at 4.88 eV. That study's energy at a charge of 0 isn't plain r²SCAN's, whose self-interaction tends to spread a carrier. The trapped electron's energy is taken from its orbital, as calculated in the same structure without that carrier.", "At a charge of +1, it has 2 Zr at 2.17 to 2.29 Å, 1 Hf at 2.18 Å and 2 O at 2.48 to 2.55 Å, where O had 1 Hf at 2.05 Å, 2 Zr at 2.05 to 2.14 Å and 2 O at 2.53 to 2.57 Å. At a charge of 0, with one unpaired electron and 46% of the atoms' spin on one Zr, it has 1 Hf at 2.17 Å, 2 Zr at 2.21 to 2.27 Å and 2 O at 2.47 to 2.57 Å, where O had 1 Hf at 2.05 Å, 2 Zr at 2.05 to 2.14 Å and 2 O at 2.53 to 2.57 Å.", "The defect's own relaxation in HSE06 gained 0.00 eV at +1 and 0.02 eV at 0. With self-interaction taken out, the study in r²SCAN traps an electron 0.50 eV from the conduction-band bottom, at a charge of 0. Methods can differ by half an eV or more on such a carrier, even on one structure.", "At a charge of 0 the defect can capture a hole from the valence-band top, which frees 5.21 eV. The atoms then move, by 1.5 amu^½ Å in mass-weighted distance, and give 0.79 eV to phonons, so the emission peaks at 4.43 eV. Of that relaxation, 0.29 eV is the correction for the cell's size, mostly for the ions' polarisation beyond it. The motion and its forces are only those within the cell. By the forces that set off that motion, the phonons' mean energy is 70 meV, and so the Huang–Rhys factor is 11. That makes the band 0.55 eV wide at half its height in the cold, and 0.59 eV at 300 K. The two states' parabolas cross 6.2 eV up, which is the classical barrier to capture without light. Any error in HSE06's gap passes into these energies. Stiff modes rule the phonons' mean energy, so the Huang–Rhys factor is a lower bound. This hybrid's light, as it's calculated here, wasn't checked against measurement.", "HSE06 often makes so wide a gap too narrow, by a few tenths of an eV or, in the widest, by over 2 eV, so levels may lie further from one edge or both than is given, and one just inside the true gap may be missed."], "on DD-RSH-CAM": ["Our DFT code then relaxed the perfect cell and two of the defect's structures in DD-RSH-CAM, on the same lattice. The perfect cell's atoms moved by up to 0.06 Å, which gained 0.20 eV, and the defect's structures were given the same moves beforehand. The valence-band top and the gap of 6.53 eV are DD-RSH-CAM's by our DFT code for the crystal's own cell, whose atoms were relaxed likewise, but on a k-mesh and with its symmetry kept. That widened the gap by 0.14 eV. DD-RSH-CAM's share of exact exchange falls from 100% at short range to 21% at long range, which is the inverse of the crystal's electronic permittivity, and is half way between at 0.3 Å. Where a band edge is made of d levels whose shell isn't full, DD-RSH-CAM's gap can be far too wide: by 1 to 3 eV in the monoxides from MnO to NiO (Liu et al., 2020, J. Phys.: Condens. Matter 32, 015502). In our tests it is 0.7 eV too wide in TiO₂, whose shell is empty, and in LiCoO₂, whose cobalt has no moment, it is 6.5 eV where HSE06 gives 4.2.", "At each structure's end our DFT code searched for a lower electronic state, with the net spin free. The atoms were held in that search, so it can miss a state that is lower only once they have moved. For the states that count it found none more than 0.03 eV lower.", "With r²SCAN, VASP also relaxed the states that are stable or nearly so in a larger supercell, of 144 atoms whose images lie 12.4 Å apart, and corrected them likewise. That changed their energies by 0.00 eV at +1 and +0.01 eV at 0. DD-RSH-CAM wasn't run in that cell, and its energies at those charges are given the same changes. Any other charge takes the change of the nearest one that was repeated without a trapped carrier. Where its own electron is spread and not trapped, that state takes the change of the one without it.", "As the Fermi level rises through the gap, the defect's charge goes from +1 to 0. (+1/0) lies 5.96 eV above the valence-band top and 0.57 eV below the conduction-band bottom. No negative state was found to be stable in the gap (but no starting structure put a second electron into the first one's distortion).", "Counting from the valence-band top, the study from r²SCAN's energies, in HSE06's gap of 5.4 eV, has (+1/0) at 4.88 eV. That puts (+1/0) 0.50 eV below HSE06's conduction-band bottom. That study's energy at a charge of 0 isn't plain r²SCAN's, whose self-interaction tends to spread a carrier. The trapped electron's energy is taken from its orbital, as calculated in the same structure without that carrier.", "At a charge of +1, it has 2 Zr at 2.17 to 2.28 Å, 1 Hf at 2.18 Å and 2 O at 2.47 to 2.54 Å, where O had 1 Hf at 2.05 Å, 2 Zr at 2.05 to 2.13 Å and 2 O at 2.54 Å. At a charge of 0, with one unpaired electron and 52% of the atoms' spin on one Zr, it has 1 Hf at 2.16 Å, 2 Zr at 2.21 to 2.26 Å and 2 O at 2.46 to 2.57 Å, where O had 1 Hf at 2.05 Å, 2 Zr at 2.05 to 2.13 Å and 2 O at 2.54 Å.", "The defect's own relaxation in DD-RSH-CAM gained 0.00 eV at +1 and 0.03 eV at 0. With self-interaction taken out, the study in r²SCAN traps an electron 0.50 eV from the conduction-band bottom, at a charge of 0. Methods can differ by half an eV or more on such a carrier, even on one structure.", "At a charge of 0 the defect can capture a hole from the valence-band top, which frees 5.96 eV. The atoms then move, by 1.6 amu^½ Å in mass-weighted distance, and give 0.91 eV to phonons, so the emission peaks at 5.05 eV. Of that relaxation, 0.31 eV is the correction for the cell's size, mostly for the ions' polarisation beyond it. The motion and its forces are only those within the cell. By the forces that set off that motion, the phonons' mean energy is 72 meV, and so the Huang–Rhys factor is 13. That makes the band 0.60 eV wide at half its height in the cold, and 0.64 eV at 300 K. The two states' parabolas cross 7.0 eV up, which is the classical barrier to capture without light. Any error in DD-RSH-CAM's gap passes into these energies. Stiff modes rule the phonons' mean energy, so the Huang–Rhys factor is a lower bound. This hybrid's light, as it's calculated here, wasn't checked against measurement."]}, "run_times": ["HSE06 single point, with a search for lower states, in our DFT code, 2 runs (72 atoms): 146 to 983 s each on 8 vCPUs (AMD EPYC, Intel Xeon).", "HSE06 relaxation, with a search for lower states, in our DFT code, 3 runs (72 atoms): 500 to 1,099 s each on 8 vCPUs (AMD EPYC, Intel Xeon).", "HSE06 band edges of the host in our DFT code (12 atoms): 26 s on 16 vCPUs (AMD EPYC).", "HSE06 relaxation of the host's own cell in our DFT code (12 atoms): 180 s on 8 vCPUs (Intel Xeon).", "HSE06 band edges of the host in our DFT code (12 atoms): 40 s on 8 vCPUs (AMD EPYC).", "DD-RSH-CAM single point, with a search for lower states, in our DFT code, 2 runs (72 atoms): 219 to 893 s each on 8 vCPUs (AMD EPYC).", "DD-RSH-CAM relaxation, with a search for lower states, in our DFT code, 3 runs (72 atoms): 1,278 to 3,331 s each on 8 vCPUs (Intel Xeon).", "DD-RSH-CAM band edges of the host in our DFT code (12 atoms): 32 s on 16 vCPUs (AMD EPYC).", "DD-RSH-CAM relaxation of the host's own cell in our DFT code (12 atoms): 278 s on 8 vCPUs (Intel Xeon).", "DD-RSH-CAM band edges of the host in our DFT code (12 atoms): 132 s on 8 vCPUs (AMD EPYC).", "HSE06 single point of a reference in our DFT code, 2 runs (2 atoms): 5 to 10 s each on 8 vCPUs (AMD EPYC).", "r²SCAN single point, with a search for lower states, in our DFT code, 3 runs (72 atoms): 44 to 58 s each on 8 vCPUs (AMD EPYC).", "r²SCAN single point of a reference in our DFT code, 2 runs (2 atoms): 5 to 12 s each on 8 vCPUs (AMD EPYC)."]}